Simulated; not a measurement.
{"series": "S replaced by F (1 for each (1×1) cell), on bare (0001) faces of the class: layered", "what_changes": "the material, and with it the slab's cell and thickness", "about": "These values are gathered from the members' own records, and the series may have further members that aren't given here. A pair of members is compared in the methods that have both. The methods disagree on it if two put it in opposite orders, each by more than any stated margin, and it's otherwise too close to tell if one is within that margin. Signs are counted likewise. A percentage is null where the mean size is within the margin. Agreement between methods doesn't show that they're right.", "quantities": [{"quantity": "the mean energy of S(surface) + HF(g) + 1/2 H₂(g) → F(surface) + H₂S(g), in eV", "methods_and_checks": ["r²SCAN+rVV10, on the lowest structures that a search on learned potentials and DFT's relaxations found. A mean or a change counts from the starting surface. RPBE, rev-vdW-DF2 and HSE06 are single points on the r²SCAN+rVV10 structures and lattice, and of those only rev-vdW-DF2 has dispersion. The cell keeps the untreated lattice, so a modified layer can be strained. Energies have no zero-point, thermal or spin–orbit terms, and none is a barrier. These values haven't been checked against measurements."], "members": [{"member": "a monolayer of MoS₂, at 11.5 per nm²", "note": "The added atoms lie on the surface, and break none of its back bonds. Its top atoms all lie about 1.7 Å to the side of the S atoms' starting places, and its shortest Mo–Mo distance is 2.70 Å, against 3.17 at first, so this is another phase of the sheet.", "r²SCAN+rVV10": 1.41, "RPBE": 1.36, "rev-vdW-DF2": 1.58, "HSE06": 1.47}, {"member": "a monolayer of WS₂, at 11.5 per nm²", "note": "The added atoms lie on the surface, and break none of its back bonds. Its top atoms all lie about 1.7 Å to the side of the S atoms' starting places, and its shortest W–W distance is 2.68 Å, against 3.17 at first, so this is another phase of the sheet.", "r²SCAN+rVV10": 1.96, "RPBE": 1.86, "rev-vdW-DF2": 2.06, "HSE06": 2.1}], "agreement": {"margin": 0.03, "all methods": {"on_each_member's_sign": {"agree": 2, "disagree": 0}, "on_each_pair's_order": {"agree": 1, "disagree": 0}}, "RPBE against r²SCAN+rVV10": {"on_each_member's_sign": {"agree": 2, "disagree": 0}, "on_each_pair's_order": {"agree": 1, "disagree": 0}, "mean_difference": -0.075, "mean_absolute_difference_as_percent_of_the_mean_size": 4.5, "mean_absolute_difference_in_changes_between_members_as_percent_of_their_mean_size": 9.1}, "rev-vdW-DF2 against r²SCAN+rVV10": {"on_each_member's_sign": {"agree": 2, "disagree": 0}, "on_each_pair's_order": {"agree": 1, "disagree": 0}, "mean_difference": 0.135, "mean_absolute_difference_as_percent_of_the_mean_size": 8.0, "mean_absolute_difference_in_changes_between_members_as_percent_of_their_mean_size": 12.7}, "HSE06 against r²SCAN+rVV10": {"on_each_member's_sign": {"agree": 2, "disagree": 0}, "on_each_pair's_order": {"agree": 1, "disagree": 0}, "mean_difference": 0.1, "mean_absolute_difference_as_percent_of_the_mean_size": 5.9, "mean_absolute_difference_in_changes_between_members_as_percent_of_their_mean_size": 14.5}}}, {"quantity": "the rise of the vacuum level over the slab's inside, in eV", "methods_and_checks": ["r²SCAN+rVV10, on the lowest structures that a search on learned potentials and DFT's relaxations found. A mean or a change counts from the starting surface. RPBE, rev-vdW-DF2 and HSE06 are single points on the r²SCAN+rVV10 structures and lattice, and of those only rev-vdW-DF2 has dispersion. The cell keeps the untreated lattice, so a modified layer can be strained. Energies have no zero-point, thermal or spin–orbit terms, and none is a barrier. These values haven't been checked against measurements."], "members": [{"member": "a monolayer of MoS₂, at 11.5 per nm²", "note": "Its top atoms all lie about 1.7 Å to the side of the S atoms' starting places, and its shortest Mo–Mo distance is 2.70 Å, against 3.17 at first, so this is another phase of the sheet.", "r²SCAN+rVV10": -0.52, "RPBE": -0.49, "rev-vdW-DF2": -0.42, "HSE06": -0.5}, {"member": "a monolayer of WS₂, at 11.5 per nm²", "note": "Its top atoms all lie about 1.7 Å to the side of the S atoms' starting places, and its shortest W–W distance is 2.68 Å, against 3.17 at first, so this is another phase of the sheet.", "r²SCAN+rVV10": -0.66, "RPBE": -0.66, "rev-vdW-DF2": -0.56, "HSE06": -0.63}], "agreement": {"margin": 0.03, "all methods": {"on_each_member's_sign": {"agree": 2, "disagree": 0}, "on_each_pair's_order": {"agree": 1, "disagree": 0}}, "RPBE against r²SCAN+rVV10": {"on_each_member's_sign": {"agree": 2, "disagree": 0}, "on_each_pair's_order": {"agree": 1, "disagree": 0}, "mean_difference": 0.015, "mean_absolute_difference_as_percent_of_the_mean_size": 2.5, "mean_absolute_difference_in_changes_between_members_as_percent_of_their_mean_size": 21.4}, "rev-vdW-DF2 against r²SCAN+rVV10": {"on_each_member's_sign": {"agree": 2, "disagree": 0}, "on_each_pair's_order": {"agree": 1, "disagree": 0}, "mean_difference": 0.1, "mean_absolute_difference_as_percent_of_the_mean_size": 16.9, "mean_absolute_difference_in_changes_between_members_as_percent_of_their_mean_size": 0.0}, "HSE06 against r²SCAN+rVV10": {"on_each_member's_sign": {"agree": 2, "disagree": 0}, "on_each_pair's_order": {"agree": 1, "disagree": 0}, "mean_difference": 0.025, "mean_absolute_difference_as_percent_of_the_mean_size": 4.2, "mean_absolute_difference_in_changes_between_members_as_percent_of_their_mean_size": 7.1}}}]}